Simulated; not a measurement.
{"formula": "Nb5Si3B", "space_group": "P6_3/mcm", "property": "plasma frequency and Fermi velocity", "method": {"name": "r²SCAN", "program": "The DFT code and BoltzTraP2 26.3.1", "known_error": "In our tests on 28 metals, its plasma frequencies missed the measured ones by 13% in the median and were mostly too high, most of all in the magnets Fe and FeSn, at 1.7 and 2.6 times the measured."}, "notes": ["BoltzTraP2 interpolated the bands from 2964 irreducible k-points. The sums over the Fermi surface are at 300 K, without spin–orbit coupling. The plasma frequency is Drude's, unscreened. All electrons are taken to have one mean free path λ, which isn't calculated. Correlations that make electrons heavier are left out."], "structure": {"cell": {"a": 7.639, "c": 5.262}, "sites": [["Nb", "4d", "1/3", "2/3", 0], ["Nb", "6g", 0.2473, 0, 0.25], ["Si", "6g", 0.5978, 0, 0.25], ["B", "2b", 0, 0, 0]], "relaxed_in": "r²SCAN", "starting_structure": "a calculated one from the Materials Project"}, "values": {"plasma_frequency_eV": 3.54, "rms_fermi_velocity_1e5_m_per_s": 3.92, "resistivity_times_mean_free_path_1e-16_ohm_m2": 16.4, "lowest_plasma_frequency_eV": 3.37, "highest_plasma_frequency_eV": 3.84, "resistivity_times_mean_free_path_along_best_axis_1e-16_ohm_m2": 14.4, "resistivity_times_mean_free_path_along_worst_axis_1e-16_ohm_m2": 17.6}, "ground_state": {"method": "r²SCAN", "program": "dft", "energy_above_hull_meV_per_atom": 0, "magnetic_order": "none"}, "notes_on_the_results": {"notes": ["The plasma frequency is 3.37 eV in the ab plane and 3.84 along c, with a root mean square of 3.54.", "The resistivity times λ is 17.6 × 10⁻¹⁶ Ω m² in the ab plane and 14.4 along c, with a harmonic mean of 16.4."]}, "run_times": {"this_property": ["r²SCAN single point with band energies, 13 runs (18 atoms, 200 k-points): from 9 s (bands at 35 k-points) to 49 s (bands at 988 k-points) on 16 vCPUs, summing to 5.5 min.", "BoltzTraP2, band interpolation and Boltzmann transport, 6 runs (18 atoms): from 3 s (8 bands, 35 irreducible k-points) to 83 s (9 bands, 2,964 irreducible k-points) on 4 vCPUs (AMD EPYC), summing to 1.9 min.", "Together these used 96 vCPU-minutes."]}}